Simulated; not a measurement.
{"material": "amorphous Ta₀.₈Ba₀.₂O₂.₂ on 4H-SiC", "family": "amorphous insulators on GaN and silicon carbide", "design": {"channel": "4H-SiC", "host": "Ta", "guest": "Ba", "share": 0.2, "nitrogen": 0}, "what": "one periodic stack of amorphous Ta₀.₈Ba₀.₂O₂.₂ and 4H-SiC(0001), with two interfaces", "formula": "Ba6Ta24C120H24O78Si120", "method": "Quenched from the melt with the learned potential PET-MAD, and partly relaxed in r²SCAN with the channel's inner planes held. The barriers use this stack's line-up, HSE06 edges for the channel, and dielectric-dependent PBE0 edges for the vibrating glass. The channel is two mirrored halves, whose backs are capped with hydrogen and face each other across a gap.", "check_against_measurements": {"summary": "Barriers for holes were compared with 18 photoemission values from three groups, mostly of simple oxides on GaN. A change of insulator within one group's values was 0.63 eV off, against 1.03 eV for predicting no change, but among the metal oxides alone it was hardly better than predicting no change. Barriers for electrons failed the same check (1.6 eV off, no better than no change), and oxynitrides, the interface's own dipole and the other properties are unchecked.", "properties": {"barrier for holes": {"bar": "missed, with an error in a change of 0.63 eV, where 0.5 was allowed and predicting no change gives 1.03", "least_change_taken_as_resolved": "0.65 eV"}}, "failed": {"barrier for electrons": "an error in a change of 1.63 eV, against a bar of 0.50 and 1.60 for predicting no change"}}, "known_limit": "Against 12 measured cases on GaN and SiC, ten of this method's conduction edges were within about 0.8 eV, as often high as low. MgO's was about 3 eV too low, and that of an oxide of Al and Ti 1.5 eV too high. So a change in the barrier for electrons between insulators was no better than predicting none.", "caveats": ["By our own rule, a cell is partly crystallised if its cations' strongest Bragg peak is over half a perfect crystal's. Glassy ones have 0.15 to 0.4 of it, and some lie between.", "The hybrid's gaps of these glasses can miss those of real films by about 2 eV either way. Silica's is 9.9 eV against a measured 8.9 (Afanas'ev and Stesmans, 2000), and MgO's barriers on GaN are 2.3 eV for holes and 0.1 for electrons, against a measured 1.2 and 2.8 (Supardan and colleagues, 2019)."], "quench_ps": 13.8, "partly_crystallised": false, "strongest_bragg_peak_of_the_cations": 0.253, "barriers_ev": {"electrons": 0.079, "holes": 2.485}, "r2scan_gap_at_one_k_point_ev": 0.901, "largest_force_left_ev_angstrom": 0.118, "structure_from_learned_potential": {"lattice_angstrom": [[9.228, 5.328, 0.0], [-9.228, 5.328, 0.0], [0.0, 0.0, 46.33]], "sites_fractional": [["Si", 0.0031, 0.5063, 0.5924], ["Si", 0.1689, 0.8383, 0.5911], ["Si", 0.0009, 0.006, 0.5925], ["Si", 0.1677, 0.3366, 0.592], ["Si", 0.3328, 0.6695, 0.5913], ["Si", 0.3332, 0.1698, 0.5918], ["Si", 0.5001, 0.5035, 0.5912], ["Si", 0.6682, 0.8334, 0.5928], ["Si", 0.5021, 0.0055, 0.5914], ["Si", 0.6654, 0.3355, 0.5928], ["Si", 0.8336, 0.6678, 0.5906], ["Si", 0.8341, 0.1707, 0.5944], ["C", 0.1684, 0.6714, 0.5777], ["C", 0.3341, 0.0042, 0.5776], ["C", 0.1672, 0.1703, 0.5781], ["C", 0.3333, 0.503, 0.578], ["C", 0.5009, 0.8358, 0.579], ["C", 0.4981, 0.3361, 0.5782], ["C", 0.6666, 0.6671, 0.5773], ["C", 0.8336, 0.0024, 0.5791], ["C", 0.6681, 0.1695, 0.5782], ["C", 0.8355, 0.5022, 0.5781], ["C", 0.0011, 0.8379, 0.5787], ["C", 0.0024, 0.3382, 0.579], ["Si", 0.1668, 0.6672, 0.5372], ["Si", 0.3336, 0.001, 0.5372], ["Si", 0.1666, 0.1674, 0.5374], ["Si", 0.3331, 0.5002, 0.5373], ["Si", 0.5005, 0.834, 0.5377], ["Si", 0.4996, 0.3337, 0.5375], ["Si", 0.6665, 0.6665, 0.5371], ["Si", 0.8332, 0.0005, 0.5381], ["Si", 0.6673, 0.1672, 0.5378], ["Si", 0.8336, 0.4998, 0.5376], ["Si", 0.0, 0.8344, 0.5375], ["Si", 0.0, 0.334, 0.538], ["C", 0.1667, 0.5, 0.5237], ["C", 0.3333, 0.8333, 0.5237], ["C", 0.1667, 1.0, 0.5237], ["C", 0.3333, 0.3333, 0.5237], ["C", 0.5, 0.6667, 0.5237], ["C", 0.5, 0.1667, 0.5237], ["C", 0.6667, 0.5, 0.5237], ["C", 0.8333, 0.8333, 0.5237], ["C", 0.6667, 1.0, 0.5237], ["C", 0.8333, 0.3333, 0.5237], ["C", 0.0, 0.6667, 0.5237], ["C", 0.0, 0.1667, 0.5237], ["Si", 0.1667, 0.5, 0.4828], ["Si", 0.3333, 0.8333, 0.4828], ["Si", 0.1667, 1.0, 0.4828], ["Si", 0.3333, 0.3333, 0.4828], ["Si", 0.5, 0.6667, 0.4828], ["Si", 0.5, 0.1667, 0.4828], ["Si", 0.6667, 0.5, 0.4828], ["Si", 0.8333, 0.8333, 0.4828], ["Si", 0.6667, 1.0, 0.4828], ["Si", 0.8333, 0.3333, 0.4828], ["Si", 0.0, 0.6667, 0.4828], ["Si", 0.0, 0.1667, 0.4828], ["C", 0.1667, 0.6667, 0.4692], ["C", 0.3333, 0.0, 0.4692], ["C", 0.1667, 0.1667, 0.4692], ["C", 0.3333, 0.5, 0.4692], ["C", 0.5, 0.8333, 0.4692], ["C", 0.5, 0.3333, 0.4692], ["C", 0.6667, 0.6667, 0.4692], ["C", 0.8333, 0.0, 0.4692], ["C", 0.6667, 0.1667, 0.4692], ["C", 0.8333, 0.5, 0.4692], ["C", 0.0, 0.8333, 0.4692], ["C", 0.0, 0.3333, 0.4692], ["Si", 0.1667, 0.6667, 0.4285], ["Si", 0.3333, 0.0, 0.4285], ["Si", 0.1667, 0.1667, 0.4285], ["Si", 0.3333, 0.5, 0.4285], ["Si", 0.5, 0.8333, 0.4285], ["Si", 0.5, 0.3333, 0.4285], ["Si", 0.6667, 0.6667, 0.4285], ["Si", 0.8333, 0.0, 0.4285], ["Si", 0.6667, 0.1667, 0.4285], ["Si", 0.8333, 0.5, 0.4285], ["Si", 0.0, 0.8333, 0.4285], ["Si", 0.0, 0.3333, 0.4285], ["C", 1.0, 0.5, 0.415], ["C", 0.1667, 0.8333, 0.415], ["C", 0.0, 0.0, 0.415], ["C", 0.1667, 0.3333, 0.415], ["C", 0.3333, 0.6667, 0.415], ["C", 0.3333, 0.1667, 0.415], ["C", 0.5, 0.5, 0.415], ["C", 0.6667, 0.8333, 0.415], ["C", 0.5, 1.0, 0.415], ["C", 0.6667, 0.3333, 0.415], ["C", 0.8333, 0.6667, 0.415], ["C", 0.8333, 0.1667, 0.415], ["Si", 1.0, 0.5, 0.3741], ["Si", 0.1667, 0.8333, 0.3741], ["Si", 0.0, 0.0, 0.3741], ["Si", 0.1667, 0.3333, 0.3741], ["Si", 0.3333, 0.6667, 0.3741], ["Si", 0.3333, 0.1667, 0.3741], ["Si", 0.5, 0.5, 0.3741], ["Si", 0.6667, 0.8333, 0.3741], ["Si", 0.5, 1.0, 0.3741], ["Si", 0.6667, 0.3333, 0.3741], ["Si", 0.8333, 0.6667, 0.3741], ["Si", 0.8333, 0.1667, 0.3741], ["C", 0.1667, 0.6667, 0.3605], ["C", 0.3333, 0.0, 0.3605], ["C", 0.1667, 0.1667, 0.3605], ["C", 0.3333, 0.5, 0.3605], ["C", 0.5, 0.8333, 0.3605], ["C", 0.5, 0.3333, 0.3605], ["C", 0.6667, 0.6667, 0.3605], ["C", 0.8333, 0.0, 0.3605], ["C", 0.6667, 0.1667, 0.3605], ["C", 0.8333, 0.5, 0.3605], ["C", 0.0, 0.8333, 0.3605], ["C", 0.0, 0.3333, 0.3605], ["H", 0.1667, 0.6667, 0.3374], ["H", 0.3333, 0.0, 0.3374], ["H", 0.1667, 0.1667, 0.3374], ["H", 0.3333, 0.5, 0.3374], ["H", 0.5, 0.8333, 0.3374], ["H", 0.5, 0.3333, 0.3374], ["H", 0.6667, 0.6667, 0.3374], ["H", 0.8333, 0.0, 0.3374], ["H", 0.6667, 0.1667, 0.3374], ["H", 0.8333, 0.5, 0.3374], ["H", 0.0, 0.8333, 0.3374], ["H", 0.0, 0.3333, 0.3374], ["Si", 0.0016, 0.5032, 0.9984], ["Si", 0.1701, 0.8395, 0.9966], ["Si", 0.9981, 0.9997, 0.9995], ["Si", 0.1628, 0.3309, 1.0], ["Si", 0.3302, 0.6669, 0.0087], ["Si", 0.3321, 0.173, 0.9978], ["Si", 0.5036, 0.506, 0.0025], ["Si", 0.6709, 0.838, 0.0011], ["Si", 0.5008, 0.0061, 0.9987], ["Si", 0.6638, 0.3318, 0.0003], ["Si", 0.8363, 0.6667, 0.0014], ["Si", 0.83, 0.1714, 0.9983], ["C", 0.1667, 0.6719, 0.0137], ["C", 0.3347, 0.0058, 0.0118], ["C", 0.1645, 0.1658, 0.0132], ["C", 0.3316, 0.4998, 0.0145], ["C", 0.5002, 0.8356, 0.0125], ["C", 0.4985, 0.3362, 0.0137], ["C", 0.6702, 0.6713, 0.0145], ["C", 0.8342, 0.0052, 0.0133], ["C", 0.6652, 0.1665, 0.0142], ["C", 0.8329, 0.4994, 0.0133], ["C", 0.0024, 0.8351, 0.0131], ["C", 0.9989, 0.3346, 0.0129], ["Si", 0.1656, 0.6678, 0.0549], ["Si", 0.3335, 0.0019, 0.0533], ["Si", 0.1659, 0.1657, 0.054], ["Si", 0.3324, 0.4988, 0.0555], ["Si", 0.5008, 0.835, 0.055], ["Si", 0.4997, 0.333, 0.0543], ["Si", 0.6681, 0.6675, 0.055], ["Si", 0.8343, 0.0017, 0.0541], ["Si", 0.6665, 0.1668, 0.0543], ["Si", 0.8332, 0.4994, 0.0541], ["Si", 0.0011, 0.8341, 0.0539], ["Si", 0.9989, 0.3328, 0.0537], ["C", 0.1667, 0.5, 0.0678], ["C", 0.3333, 0.8333, 0.0678], ["C", 0.1667, 1.0, 0.0678], ["C", 0.3333, 0.3333, 0.0678], ["C", 0.5, 0.6667, 0.0678], ["C", 0.5, 0.1667, 0.0678], ["C", 0.6667, 0.5, 0.0678], ["C", 0.8333, 0.8333, 0.0678], ["C", 0.6667, 1.0, 0.0678], ["C", 0.8333, 0.3333, 0.0678], ["C", 0.0, 0.6667, 0.0678], ["C", 0.0, 0.1667, 0.0678], ["Si", 0.1667, 0.5, 0.1087], ["Si", 0.3333, 0.8333, 0.1087], ["Si", 0.1667, 1.0, 0.1087], ["Si", 0.3333, 0.3333, 0.1087], ["Si", 0.5, 0.6667, 0.1087], ["Si", 0.5, 0.1667, 0.1087], ["Si", 0.6667, 0.5, 0.1087], ["Si", 0.8333, 0.8333, 0.1087], ["Si", 0.6667, 1.0, 0.1087], ["Si", 0.8333, 0.3333, 0.1087], ["Si", 0.0, 0.6667, 0.1087], ["Si", 0.0, 0.1667, 0.1087], ["C", 0.1667, 0.6667, 0.1223], ["C", 0.3333, 0.0, 0.1223], ["C", 0.1667, 0.1667, 0.1223], ["C", 0.3333, 0.5, 0.1223], ["C", 0.5, 0.8333, 0.1223], ["C", 0.5, 0.3333, 0.1223], ["C", 0.6667, 0.6667, 0.1223], ["C", 0.8333, 0.0, 0.1223], ["C", 0.6667, 0.1667, 0.1223], ["C", 0.8333, 0.5, 0.1223], ["C", 0.0, 0.8333, 0.1223], ["C", 0.0, 0.3333, 0.1223], ["Si", 0.1667, 0.6667, 0.1631], ["Si", 0.3333, 0.0, 0.1631], ["Si", 0.1667, 0.1667, 0.1631], ["Si", 0.3333, 0.5, 0.1631], ["Si", 0.5, 0.8333, 0.1631], ["Si", 0.5, 0.3333, 0.1631], ["Si", 0.6667, 0.6667, 0.1631], ["Si", 0.8333, 0.0, 0.1631], ["Si", 0.6667, 0.1667, 0.1631], ["Si", 0.8333, 0.5, 0.1631], ["Si", 0.0, 0.8333, 0.1631], ["Si", 0.0, 0.3333, 0.1631], ["C", 1.0, 0.5, 0.1765], ["C", 0.1667, 0.8333, 0.1765], ["C", 0.0, 0.0, 0.1765], ["C", 0.1667, 0.3333, 0.1765], ["C", 0.3333, 0.6667, 0.1765], ["C", 0.3333, 0.1667, 0.1765], ["C", 0.5, 0.5, 0.1765], ["C", 0.6667, 0.8333, 0.1765], ["C", 0.5, 1.0, 0.1765], ["C", 0.6667, 0.3333, 0.1765], ["C", 0.8333, 0.6667, 0.1765], ["C", 0.8333, 0.1667, 0.1765], ["Si", 1.0, 0.5, 0.2174], ["Si", 0.1667, 0.8333, 0.2174], ["Si", 0.0, 0.0, 0.2174], ["Si", 0.1667, 0.3333, 0.2174], ["Si", 0.3333, 0.6667, 0.2174], ["Si", 0.3333, 0.1667, 0.2174], ["Si", 0.5, 0.5, 0.2174], ["Si", 0.6667, 0.8333, 0.2174], ["Si", 0.5, 1.0, 0.2174], ["Si", 0.6667, 0.3333, 0.2174], ["Si", 0.8333, 0.6667, 0.2174], ["Si", 0.8333, 0.1667, 0.2174], ["C", 0.1667, 0.6667, 0.231], ["C", 0.3333, 0.0, 0.231], ["C", 0.1667, 0.1667, 0.231], ["C", 0.3333, 0.5, 0.231], ["C", 0.5, 0.8333, 0.231], ["C", 0.5, 0.3333, 0.231], ["C", 0.6667, 0.6667, 0.231], ["C", 0.8333, 0.0, 0.231], ["C", 0.6667, 0.1667, 0.231], ["C", 0.8333, 0.5, 0.231], ["C", 0.0, 0.8333, 0.231], ["C", 0.0, 0.3333, 0.231], ["H", 0.1667, 0.6667, 0.2541], ["H", 0.3333, 0.0, 0.2541], ["H", 0.1667, 0.1667, 0.2541], ["H", 0.3333, 0.5, 0.2541], ["H", 0.5, 0.8333, 0.2541], ["H", 0.5, 0.3333, 0.2541], ["H", 0.6667, 0.6667, 0.2541], ["H", 0.8333, 0.0, 0.2541], ["H", 0.6667, 0.1667, 0.2541], ["H", 0.8333, 0.5, 0.2541], ["H", 0.0, 0.8333, 0.2541], ["H", 0.0, 0.3333, 0.2541], ["Ta", 0.3916, 0.893, 0.8048], ["O", 0.176, 0.8402, 0.6267], ["O", 0.5842, 0.0419, 0.7803], ["O", 0.3215, 0.1595, 0.6277], ["O", 0.4739, 0.3681, 0.9124], ["Ta", 0.3825, 0.046, 0.6555], ["O", 0.8086, 0.0802, 0.8441], ["O", 0.8331, 0.6741, 0.9654], ["O", 0.411, 0.8944, 0.8864], ["Ta", 0.3429, 0.5274, 0.6559], ["O", 0.1145, 0.3352, 0.8174], ["O", 0.305, 0.8639, 0.6749], ["O", 0.023, 0.1528, 0.6869], ["O", 0.1785, 0.8457, 0.9624], ["Ta", 0.5013, 0.6923, 0.7596], ["O", 0.3849, 0.7615, 0.7758], ["O", 0.8594, 0.514, 0.7966], ["O", 0.445, 0.2715, 0.8574], ["O", 0.2025, 0.5583, 0.6788], ["O", 0.665, 0.8286, 0.7833], ["O", 0.9855, 0.3547, 0.7165], ["O", 0.7953, 0.8243, 0.6774], ["O", 0.6555, 0.3394, 0.6265], ["Ta", 0.6856, 0.6598, 0.652], ["O", 0.1304, 0.4641, 0.7658], ["O", 0.8142, 0.1771, 0.9632], ["O", 0.5686, 0.9127, 0.8264], ["O", 0.0219, 0.5341, 0.6277], ["Ta", 0.728, 0.3259, 0.7865], ["Ta", 0.9618, 0.2838, 0.8439], ["Ta", 0.7251, 0.8582, 0.7111], ["Ta", 0.3641, 0.3843, 0.9414], ["O", 0.5132, 0.007, 0.9634], ["Ta", 0.2145, 0.354, 0.7826], ["O", 0.4367, 0.0547, 0.7312], ["Ta", 0.751, 0.0163, 0.8012], ["O", 0.5082, 0.6544, 0.6752], ["O", 0.1869, 0.3398, 0.6281], ["Ba", 0.0197, 0.3778, 0.9247], ["O", 0.4923, 0.1508, 0.9136], ["Ba", 0.8072, 0.3333, 0.6651], ["O", 0.4873, 0.0099, 0.6265], ["Ba", 0.144, 0.9136, 0.7262], ["O", 0.6811, 0.0548, 0.9084], ["O", 0.5219, 0.1732, 0.679], ["Ba", 0.2208, 0.9661, 0.9143], ["O", 0.6477, 0.3092, 0.966], ["Ta", 0.6488, 0.1719, 0.9367], ["O", 0.9026, 0.9541, 0.7292], ["Ta", 0.5841, 0.9991, 0.8681], ["Ta", 0.7331, 0.7363, 0.8808], ["O", 0.8164, 0.8206, 0.844], ["O", 0.6129, 0.8154, 0.8773], ["O", 0.9397, 0.0266, 0.8021], ["O", 0.7539, 0.3525, 0.9136], ["Ta", 0.1636, 0.5352, 0.7267], ["Ta", 0.144, 0.1652, 0.6566], ["O", 0.7499, 0.0714, 0.7072], ["Ta", 0.9569, 0.1691, 0.7267], ["O", 0.4981, 0.5208, 0.9674], ["O", 0.1798, 0.3341, 0.9653], ["Ba", 0.4559, 0.7649, 0.9275], ["Ta", 0.3665, 0.1578, 0.8245], ["O", 0.6464, 0.6843, 0.7326], ["O", 0.2199, 0.0645, 0.6766], ["O", 0.4266, 0.0214, 0.8392], ["O", 0.8297, 0.1182, 0.7601], ["O", 0.3291, 0.1974, 0.9627], ["O", 0.9073, 0.8553, 0.9051], ["O", 0.357, 0.5735, 0.7293], ["O", 0.0221, 0.0305, 0.6279], ["O", 0.1694, 0.0466, 0.8417], ["O", 0.044, 0.277, 0.8764], ["O", 0.4079, 0.511, 0.7812], ["O", 0.0197, 0.5223, 0.965], ["O", 0.9753, 0.9785, 0.9639], ["O", 0.6529, 0.6859, 0.9209], ["O", 0.0131, 0.7917, 0.7978], ["O", 0.6731, 0.5208, 0.6768], ["O", 0.496, 0.5194, 0.6275], ["O", 0.656, 0.2081, 0.8653], ["Ta", 0.6071, 0.0697, 0.7383], ["O", 0.2211, 0.724, 0.8204], ["O", 0.8261, 0.6675, 0.6259], ["Ta", 0.1456, 0.6903, 0.6559], ["O", 0.0087, 0.7516, 0.8524], ["O", 0.699, 0.2883, 0.7463], ["O", 0.3109, 0.0, 0.7916], ["O", 0.8164, 0.2383, 0.8063], ["Ba", 0.4947, 0.363, 0.7124], ["Ta", 0.8195, 0.8117, 0.9434], ["O", 0.6667, 0.8107, 0.627], ["O", 0.3192, 0.6542, 0.6272], ["O", 0.007, 0.6684, 0.6795], ["Ta", 0.6013, 0.3328, 0.8871], ["O", 0.5559, 0.8637, 0.7315], ["O", 0.1371, 0.233, 0.7476], ["O", 0.3025, 0.4881, 0.9205], ["O", 0.2833, 0.2337, 0.7973], ["O", 0.1451, 0.6878, 0.7334], ["O", 0.6881, 0.5402, 0.8753], ["Ta", 0.9946, 0.9114, 0.8242], ["O", 0.6802, 0.841, 0.9657], ["Ta", 0.0207, 0.64, 0.8243], ["O", 0.8438, 0.1818, 0.6284], ["O", 0.9691, 0.4683, 0.8466], ["O", 0.3022, 0.3532, 0.675], ["O", 0.5566, 0.2842, 0.8031]]}, "structure_after_r2scan": {"lattice_angstrom": [[9.228, 5.328, 0.0], [-9.228, 5.328, 0.0], [0.0, 0.0, 46.33]], "sites_fractional": [["Si", 0.0021, 0.5021, 0.5915], ["Si", 0.1687, 0.8344, 0.5908], ["Si", 0.0007, 0.0028, 0.5918], ["Si", 0.1676, 0.3333, 0.5917], ["Si", 0.3325, 0.6658, 0.5912], ["Si", 0.3332, 0.1661, 0.5915], ["Si", 0.4993, 0.5002, 0.5905], ["Si", 0.6687, 0.8299, 0.5927], ["Si", 0.5022, 0.0026, 0.5909], ["Si", 0.6661, 0.3331, 0.5923], ["Si", 0.8348, 0.6646, 0.5897], ["Si", 0.834, 0.1677, 0.5939], ["C", 0.1684, 0.6682, 0.5776], ["C", 0.3339, 0.0009, 0.5777], ["C", 0.1676, 0.1677, 0.5781], ["C", 0.3331, 0.5002, 0.578], ["C", 0.5011, 0.8329, 0.5793], ["C", 0.4979, 0.3332, 0.5783], ["C", 0.667, 0.6642, 0.5772], ["C", 0.8332, 0.9995, 0.579], ["C", 0.6681, 0.1671, 0.578], ["C", 0.8353, 0.4991, 0.5776], ["C", 0.0016, 0.8354, 0.5785], ["C", 0.0023, 0.3348, 0.5789], ["Si", 0.167, 0.6668, 0.5371], ["Si", 0.3335, 0.0004, 0.5371], ["Si", 0.1667, 0.167, 0.5373], ["Si", 0.333, 0.4998, 0.5371], ["Si", 0.5005, 0.8333, 0.5377], ["Si", 0.4995, 0.3331, 0.5374], ["Si", 0.6665, 0.666, 0.5369], ["Si", 0.8329, 0.9998, 0.538], ["Si", 0.6673, 0.1668, 0.5377], ["Si", 0.8335, 0.4991, 0.5372], ["Si", 0.0003, 0.834, 0.5373], ["Si", 0.0001, 0.3334, 0.5378], ["C", 0.1667, 0.5, 0.5237], ["C", 0.3333, 0.8333, 0.5237], ["C", 0.1667, 1.0, 0.5237], ["C", 0.3333, 0.3333, 0.5237], ["C", 0.5, 0.6667, 0.5237], ["C", 0.5, 0.1667, 0.5237], ["C", 0.6667, 0.5, 0.5237], ["C", 0.8333, 0.8333, 0.5237], ["C", 0.6667, 1.0, 0.5237], ["C", 0.8333, 0.3333, 0.5237], ["C", 0.0, 0.6667, 0.5237], ["C", 0.0, 0.1667, 0.5237], ["Si", 0.1667, 0.5, 0.4828], ["Si", 0.3333, 0.8333, 0.4828], ["Si", 0.1667, 1.0, 0.4828], ["Si", 0.3333, 0.3333, 0.4828], ["Si", 0.5, 0.6667, 0.4828], ["Si", 0.5, 0.1667, 0.4828], ["Si", 0.6667, 0.5, 0.4828], ["Si", 0.8333, 0.8333, 0.4828], ["Si", 0.6667, 1.0, 0.4828], ["Si", 0.8333, 0.3333, 0.4828], ["Si", 0.0, 0.6667, 0.4828], ["Si", 0.0, 0.1667, 0.4828], ["C", 0.1667, 0.6667, 0.4692], ["C", 0.3333, 0.0, 0.4692], ["C", 0.1667, 0.1667, 0.4692], ["C", 0.3333, 0.5, 0.4692], ["C", 0.5, 0.8333, 0.4692], ["C", 0.5, 0.3333, 0.4692], ["C", 0.6667, 0.6667, 0.4692], ["C", 0.8333, 0.0, 0.4692], ["C", 0.6667, 0.1667, 0.4692], ["C", 0.8333, 0.5, 0.4692], ["C", 0.0, 0.8333, 0.4692], ["C", 0.0, 0.3333, 0.4692], ["Si", 0.1667, 0.6667, 0.4285], ["Si", 0.3333, 0.0, 0.4285], ["Si", 0.1667, 0.1667, 0.4285], ["Si", 0.3333, 0.5, 0.4285], ["Si", 0.5, 0.8333, 0.4285], ["Si", 0.5, 0.3333, 0.4285], ["Si", 0.6667, 0.6667, 0.4285], ["Si", 0.8333, 0.0, 0.4285], ["Si", 0.6667, 0.1667, 0.4285], ["Si", 0.8333, 0.5, 0.4285], ["Si", 0.0, 0.8333, 0.4285], ["Si", 0.0, 0.3333, 0.4285], ["C", 1.0, 0.5, 0.415], ["C", 0.1667, 0.8333, 0.415], ["C", 0.0, 0.0, 0.415], ["C", 0.1667, 0.3333, 0.415], ["C", 0.3333, 0.6667, 0.415], ["C", 0.3333, 0.1667, 0.415], ["C", 0.5, 0.5, 0.415], ["C", 0.6667, 0.8333, 0.415], ["C", 0.5, 1.0, 0.415], ["C", 0.6667, 0.3333, 0.415], ["C", 0.8333, 0.6667, 0.415], ["C", 0.8333, 0.1667, 0.415], ["Si", 1.0, 0.5, 0.3741], ["Si", 0.1667, 0.8333, 0.3741], ["Si", 0.0, 0.0, 0.3741], ["Si", 0.1667, 0.3333, 0.3741], ["Si", 0.3333, 0.6667, 0.3741], ["Si", 0.3333, 0.1667, 0.3741], ["Si", 0.5, 0.5, 0.3741], ["Si", 0.6667, 0.8333, 0.3741], ["Si", 0.5, 1.0, 0.3741], ["Si", 0.6667, 0.3333, 0.3741], ["Si", 0.8333, 0.6667, 0.3741], ["Si", 0.8333, 0.1667, 0.3741], ["C", 0.1667, 0.6667, 0.3605], ["C", 0.3333, 0.0, 0.3605], ["C", 0.1667, 0.1667, 0.3605], ["C", 0.3333, 0.5, 0.3605], ["C", 0.5, 0.8333, 0.3605], ["C", 0.5, 0.3333, 0.3605], ["C", 0.6667, 0.6667, 0.3605], ["C", 0.8333, 0.0, 0.3605], ["C", 0.6667, 0.1667, 0.3605], ["C", 0.8333, 0.5, 0.3605], ["C", 0.0, 0.8333, 0.3605], ["C", 0.0, 0.3333, 0.3605], ["H", 0.1667, 0.6667, 0.3374], ["H", 0.3333, 0.0, 0.3374], ["H", 0.1667, 0.1667, 0.3374], ["H", 0.3333, 0.5, 0.3374], ["H", 0.5, 0.8333, 0.3374], ["H", 0.5, 0.3333, 0.3374], ["H", 0.6667, 0.6667, 0.3374], ["H", 0.8333, 0.0, 0.3374], ["H", 0.6667, 0.1667, 0.3374], ["H", 0.8333, 0.5, 0.3374], ["H", 0.0, 0.8333, 0.3374], ["H", 0.0, 0.3333, 0.3374], ["Si", 0.0008, 0.5013, 0.9985], ["Si", 0.1701, 0.8368, 0.9969], ["Si", 0.9968, 0.9965, 0.9991], ["Si", 0.1606, 0.328, 0.9994], ["Si", 0.3295, 0.665, 0.0082], ["Si", 0.3309, 0.1705, 0.9981], ["Si", 0.5023, 0.5022, 0.002], ["Si", 0.6699, 0.8359, 0.0012], ["Si", 0.5003, 0.0046, 0.999], ["Si", 0.6634, 0.3297, 0.9996], ["Si", 0.8351, 0.6641, 0.0012], ["Si", 0.8301, 0.1698, 0.998], ["C", 0.1658, 0.6694, 0.0137], ["C", 0.334, 0.004, 0.012], ["C", 0.1628, 0.1636, 0.0129], ["C", 0.3306, 0.4974, 0.0138], ["C", 0.4996, 0.834, 0.0127], ["C", 0.4985, 0.3341, 0.0135], ["C", 0.6685, 0.6685, 0.0142], ["C", 0.8339, 0.0037, 0.0129], ["C", 0.6657, 0.1656, 0.014], ["C", 0.832, 0.4974, 0.0131], ["C", 0.0015, 0.8328, 0.0129], ["C", 0.9984, 0.333, 0.0126], ["Si", 0.1656, 0.6673, 0.0549], ["Si", 0.3334, 0.0016, 0.0533], ["Si", 0.1652, 0.1651, 0.0538], ["Si", 0.3321, 0.4984, 0.0553], ["Si", 0.5004, 0.8344, 0.055], ["Si", 0.4999, 0.3327, 0.0541], ["Si", 0.6677, 0.6669, 0.0547], ["Si", 0.8343, 0.0014, 0.0539], ["Si", 0.6666, 0.1668, 0.0541], ["Si", 0.8328, 0.4988, 0.0539], ["Si", 0.0011, 0.8338, 0.0538], ["Si", 0.9988, 0.3323, 0.0536], ["C", 0.1667, 0.5, 0.0678], ["C", 0.3333, 0.8333, 0.0678], ["C", 0.1667, 1.0, 0.0678], ["C", 0.3333, 0.3333, 0.0678], ["C", 0.5, 0.6667, 0.0678], ["C", 0.5, 0.1667, 0.0678], ["C", 0.6667, 0.5, 0.0678], ["C", 0.8333, 0.8333, 0.0678], ["C", 0.6667, 1.0, 0.0678], ["C", 0.8333, 0.3333, 0.0678], ["C", 0.0, 0.6667, 0.0678], ["C", 0.0, 0.1667, 0.0678], ["Si", 0.1667, 0.5, 0.1087], ["Si", 0.3333, 0.8333, 0.1087], ["Si", 0.1667, 1.0, 0.1087], ["Si", 0.3333, 0.3333, 0.1087], ["Si", 0.5, 0.6667, 0.1087], ["Si", 0.5, 0.1667, 0.1087], ["Si", 0.6667, 0.5, 0.1087], ["Si", 0.8333, 0.8333, 0.1087], ["Si", 0.6667, 1.0, 0.1087], ["Si", 0.8333, 0.3333, 0.1087], ["Si", 0.0, 0.6667, 0.1087], ["Si", 0.0, 0.1667, 0.1087], ["C", 0.1667, 0.6667, 0.1223], ["C", 0.3333, 0.0, 0.1223], ["C", 0.1667, 0.1667, 0.1223], ["C", 0.3333, 0.5, 0.1223], ["C", 0.5, 0.8333, 0.1223], ["C", 0.5, 0.3333, 0.1223], ["C", 0.6667, 0.6667, 0.1223], ["C", 0.8333, 0.0, 0.1223], ["C", 0.6667, 0.1667, 0.1223], ["C", 0.8333, 0.5, 0.1223], ["C", 0.0, 0.8333, 0.1223], ["C", 0.0, 0.3333, 0.1223], ["Si", 0.1667, 0.6667, 0.1631], ["Si", 0.3333, 0.0, 0.1631], ["Si", 0.1667, 0.1667, 0.1631], ["Si", 0.3333, 0.5, 0.1631], ["Si", 0.5, 0.8333, 0.1631], ["Si", 0.5, 0.3333, 0.1631], ["Si", 0.6667, 0.6667, 0.1631], ["Si", 0.8333, 0.0, 0.1631], ["Si", 0.6667, 0.1667, 0.1631], ["Si", 0.8333, 0.5, 0.1631], ["Si", 0.0, 0.8333, 0.1631], ["Si", 0.0, 0.3333, 0.1631], ["C", 1.0, 0.5, 0.1765], ["C", 0.1667, 0.8333, 0.1765], ["C", 0.0, 0.0, 0.1765], ["C", 0.1667, 0.3333, 0.1765], ["C", 0.3333, 0.6667, 0.1765], ["C", 0.3333, 0.1667, 0.1765], ["C", 0.5, 0.5, 0.1765], ["C", 0.6667, 0.8333, 0.1765], ["C", 0.5, 1.0, 0.1765], ["C", 0.6667, 0.3333, 0.1765], ["C", 0.8333, 0.6667, 0.1765], ["C", 0.8333, 0.1667, 0.1765], ["Si", 1.0, 0.5, 0.2174], ["Si", 0.1667, 0.8333, 0.2174], ["Si", 0.0, 0.0, 0.2174], ["Si", 0.1667, 0.3333, 0.2174], ["Si", 0.3333, 0.6667, 0.2174], ["Si", 0.3333, 0.1667, 0.2174], ["Si", 0.5, 0.5, 0.2174], ["Si", 0.6667, 0.8333, 0.2174], ["Si", 0.5, 1.0, 0.2174], ["Si", 0.6667, 0.3333, 0.2174], ["Si", 0.8333, 0.6667, 0.2174], ["Si", 0.8333, 0.1667, 0.2174], ["C", 0.1667, 0.6667, 0.231], ["C", 0.3333, 0.0, 0.231], ["C", 0.1667, 0.1667, 0.231], ["C", 0.3333, 0.5, 0.231], ["C", 0.5, 0.8333, 0.231], ["C", 0.5, 0.3333, 0.231], ["C", 0.6667, 0.6667, 0.231], ["C", 0.8333, 0.0, 0.231], ["C", 0.6667, 0.1667, 0.231], ["C", 0.8333, 0.5, 0.231], ["C", 0.0, 0.8333, 0.231], ["C", 0.0, 0.3333, 0.231], ["H", 0.1667, 0.6667, 0.2541], ["H", 0.3333, 0.0, 0.2541], ["H", 0.1667, 0.1667, 0.2541], ["H", 0.3333, 0.5, 0.2541], ["H", 0.5, 0.8333, 0.2541], ["H", 0.5, 0.3333, 0.2541], ["H", 0.6667, 0.6667, 0.2541], ["H", 0.8333, 0.0, 0.2541], ["H", 0.6667, 0.1667, 0.2541], ["H", 0.8333, 0.5, 0.2541], ["H", 0.0, 0.8333, 0.2541], ["H", 0.0, 0.3333, 0.2541], ["Ta", 0.3749, 0.8529, 0.8038], ["O", 0.1769, 0.833, 0.6266], ["O", 0.5665, 0.0075, 0.7793], ["O", 0.3203, 0.1526, 0.6277], ["O", 0.4261, 0.3277, 0.9097], ["Ta", 0.3791, 0.0326, 0.6552], ["O", 0.7925, 0.0462, 0.844], ["O", 0.8293, 0.6674, 0.9652], ["O", 0.397, 0.8788, 0.8869], ["Ta", 0.3467, 0.5223, 0.6562], ["O", 0.1008, 0.2946, 0.8178], ["O", 0.3038, 0.8493, 0.6742], ["O", 0.0199, 0.1323, 0.6865], ["O", 0.1809, 0.8404, 0.9626], ["Ta", 0.4883, 0.6536, 0.7586], ["O", 0.3713, 0.7223, 0.7755], ["O", 0.8427, 0.4703, 0.7937], ["O", 0.4268, 0.2365, 0.856], ["O", 0.1965, 0.5423, 0.6783], ["O", 0.6486, 0.7896, 0.7833], ["O", 0.9716, 0.3207, 0.7162], ["O", 0.7992, 0.8056, 0.6761], ["O", 0.6586, 0.3383, 0.6261], ["Ta", 0.6887, 0.6476, 0.6501], ["O", 0.12, 0.4301, 0.7655], ["O", 0.8166, 0.176, 0.9626], ["O", 0.5531, 0.8795, 0.8256], ["O", 0.0184, 0.5251, 0.6271], ["Ta", 0.7091, 0.2803, 0.7851], ["Ta", 0.9471, 0.2471, 0.844], ["Ta", 0.6972, 0.8197, 0.7073], ["Ta", 0.3531, 0.3781, 0.9413], ["O", 0.5141, 0.0044, 0.9639], ["Ta", 0.1964, 0.3157, 0.7819], ["O", 0.4133, 0.0108, 0.7299], ["Ta", 0.7355, 0.9781, 0.8004], ["O", 0.5128, 0.6581, 0.6761], ["O", 0.1879, 0.3351, 0.6282], ["Ba", 0.0244, 0.4031, 0.9209], ["O", 0.4858, 0.1376, 0.9153], ["Ba", 0.8025, 0.3195, 0.6644], ["O", 0.4881, 0.0054, 0.6262], ["Ba", 0.1164, 0.8708, 0.7207], ["O", 0.6677, 0.0361, 0.9088], ["O", 0.5205, 0.1561, 0.6792], ["Ba", 0.2139, 0.9787, 0.9173], ["O", 0.6494, 0.3071, 0.9653], ["Ta", 0.6541, 0.1656, 0.9367], ["O", 0.8766, 0.9171, 0.7267], ["Ta", 0.5664, 0.9736, 0.8672], ["Ta", 0.7102, 0.7099, 0.8817], ["O", 0.8008, 0.7893, 0.8453], ["O", 0.5919, 0.7901, 0.8771], ["O", 0.9214, 0.9852, 0.802], ["O", 0.7428, 0.3362, 0.9116], ["Ta", 0.1489, 0.5007, 0.7257], ["Ta", 0.1458, 0.1574, 0.6556], ["O", 0.7292, 0.0331, 0.7056], ["Ta", 0.9372, 0.1285, 0.7254], ["O", 0.4954, 0.5103, 0.9665], ["O", 0.1722, 0.3281, 0.9643], ["Ba", 0.4507, 0.7668, 0.9296], ["Ta", 0.35, 0.1203, 0.8227], ["O", 0.6317, 0.6511, 0.7312], ["O", 0.2204, 0.0547, 0.6761], ["O", 0.4132, 0.9873, 0.8379], ["O", 0.8092, 0.078, 0.7594], ["O", 0.325, 0.1927, 0.9631], ["O", 0.8923, 0.8353, 0.9047], ["O", 0.3424, 0.5389, 0.728], ["O", 0.0218, 0.025, 0.6275], ["O", 0.1527, 0.0058, 0.8406], ["O", 0.0211, 0.2461, 0.8782], ["O", 0.3934, 0.4692, 0.779], ["O", 0.017, 0.5176, 0.9648], ["O", 0.9743, 0.9719, 0.9633], ["O", 0.642, 0.6743, 0.9223], ["O", 0.9911, 0.7515, 0.7966], ["O", 0.6605, 0.5049, 0.6756], ["O", 0.4932, 0.5144, 0.6273], ["O", 0.6354, 0.18, 0.8654], ["Ta", 0.585, 0.0304, 0.7368], ["O", 0.2029, 0.6855, 0.8193], ["O", 0.8322, 0.6606, 0.6252], ["Ta", 0.1433, 0.677, 0.6548], ["O", 0.9836, 0.7052, 0.8502], ["O", 0.6791, 0.248, 0.7448], ["O", 0.2939, 0.9606, 0.791], ["O", 0.8022, 0.1998, 0.8058], ["Ba", 0.4867, 0.3395, 0.712], ["Ta", 0.8138, 0.804, 0.9435], ["O", 0.6672, 0.8017, 0.6269], ["O", 0.3165, 0.6459, 0.6275], ["O", 0.0057, 0.6581, 0.6787], ["Ta", 0.5725, 0.3013, 0.8871], ["O", 0.5368, 0.8257, 0.7315], ["O", 0.1136, 0.1923, 0.7476], ["O", 0.3024, 0.4941, 0.9211], ["O", 0.267, 0.1938, 0.7957], ["O", 0.1276, 0.6505, 0.7332], ["O", 0.6573, 0.511, 0.8769], ["Ta", 0.9758, 0.8688, 0.8244], ["O", 0.6782, 0.838, 0.9656], ["Ta", 0.0014, 0.5991, 0.8215], ["O", 0.8434, 0.1766, 0.6279], ["O", 0.9504, 0.4294, 0.8449], ["O", 0.3038, 0.346, 0.6747], ["O", 0.5403, 0.2458, 0.8023]]}, "definitions": "The barrier for holes is the channel's valence edge less the insulator's, and that for electrons is the insulator's conduction edge less the channel's. By our own rule, the glass's valence edge passes over one filled level for every 20 anions, which in oxides usually puts it 0.2 to 0.7 eV under the highest, and with nitrogen can put it further. Its conduction edge passes over up to as many empty levels that are spread over fewer than ten atoms.", "run_times": ["r²SCAN and HSE06 on the channel's crystal (8 atoms): 8 s on 16 vCPUs (Intel Xeon).", "melt, quench and vibrations of the glass with PET-MAD, 6 runs (96 atoms): 2,279 to 2,693 s each on 4 vCPUs (AMD EPYC).", "r²SCAN relaxation of the glass in the DFT code, 6 runs (96 atoms): 522 to 779 s each on 16 vCPUs (AMD EPYC, Intel Xeon).", "levels of the glass in the DFT code, once with HSE06 and twice with dielectric-dependent PBE0, 6 runs (96 atoms): 203 to 395 s each on 16 vCPUs (AMD EPYC).", "melt and quench of the insulator on the channel with PET-MAD, 10 runs (276 atoms): 1,232 to 2,507 s each on 16 vCPUs (AMD EPYC).", "r²SCAN relaxation of the stack in the DFT code, 10 runs (372 atoms): 193 to 545 s each on 16 vCPUs (AMD EPYC, Intel Xeon)."]}